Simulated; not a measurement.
{"formula": "Cs2LiCoO4", "space_group": "Fddd", "property": "effective masses", "method": {"name": "r²SCAN+U without spin–orbit coupling or phonons, as the bare bands' conductivity masses, averaged over each edge's carriers at 300 K", "program": "The DFT code and BoltzTraP2 26.3.1"}, "notes": ["A carrier's mass is the harmonic mean over directions.", "The distance to the next band is the least at one k-point, among the states within 0.1 eV of the edge.", "The masses are averaged over magnetic domains.", "The moments are held in their order, which a real crystal may have lost at 300 K. Another order, even of nearly the same energy, can halve or double a heavy mass.", "Values are capped at 50 mₑ. A heavier mass is only rough, and the interpolation's noise can make it far too light.", "These masses can depend strongly on the U, and with the same U two codes differed by a quarter in one of our tests. Real carriers in such a crystal may hop as small polarons, which are left out.", "The remaining notes are on the crystal's structure and ground state.", "In our tests on oxides, the gap in r²SCAN with a U missed measured ones by 0.5 eV on average, and was about as often too wide as too narrow.", "r²SCAN+U can choose the wrong magnetic order, or give one to a crystal that really has none."], "caution": "Some of these results are doubtful; see the notes after them.", "values": {"electron_mass_mₑ": 19, "electron_masses_by_direction_mₑ": {"along b": 12, "along a": 14, "along c": "over 50"}, "electron_density_of_states_mass_mₑ": 12, "effective_density_of_conduction_states_at_300_K_per_cm3": 1.1e+21, "distance_to_the_next_conduction_band_of_its_spin_eV": 0.0, "hole_mass_mₑ": 17, "hole_masses_by_direction_mₑ": {"along b": 9.7, "along a": 16, "along c": "over 50"}, "hole_density_of_states_mass_mₑ": 12, "effective_density_of_valence_states_at_300_K_per_cm3": 1.1e+21, "distance_to_the_next_valence_band_of_its_spin_eV": 0.0}, "structure": {"origin_choice": 2, "cell": {"a": 4.943, "b": 12.349, "c": 20.612}, "sites": [["Cs", "16g", 0.125, 0.125, 0.2989], ["Li", "8a", 0.125, 0.125, 0.125], ["Co", "8b", 0.125, 0.125, 0.625], ["O", "32h", 0.0999, 0.2888, 0.8364]], "relaxed_in": "r²SCAN+U (U = 2.3 eV on Co)", "starting_structure": "a calculated one from the Alexandria database"}, "ground_state": {"method": "r²SCAN+U", "program": "dft", "energy_above_hull_meV_per_atom": 85, "magnetic_order": "antiferromagnetic"}, "notes_on_the_results": {"notes": ["Electrons: 12.5 mₑ along b, 14.3 along a and 86 along c, with a harmonic mean of 18.6. Their density-of-states mass, with all bands and valleys, is 12.2 mₑ. At the edge's own wavevector, the next band of its spin lies 0.04 eV higher. Among the states within 0.1 eV of the edge, that vertical distance falls to zero.", "Holes: 9.67 mₑ along b, 15.7 along a and 150 along c, with a harmonic mean of 17.3. Their density-of-states mass, with all bands and valleys, is 12.1 mₑ. At the edge's own wavevector, the next band of its spin lies 0.02 eV lower. Among the states within 0.1 eV of the edge, that vertical distance falls to zero.", "The gap of these bands, 1.19 eV, is well under HSE06's, 2.42, but HSE06 can overstate the gaps of such compounds, so either may be the nearer.", "The magnetic cell is twice as large as the crystal's primitive cell. That folds the bands, so the next band can be the same one, brought from another wavevector."], "on_the_method": {"known_error": "We have no test on magnets or on bands as narrow as its electrons' and holes', whose masses depend strongly on the functional and the U, and whose real carriers often hop as small polarons."}}, "run_times": {"this_property": ["r²SCAN+U single point with band energies, 5 runs (32 atoms, 72 k-points, spin-polarised): from 52 s (bands at 1 k-point) to 5.0 min (bands at 320 k-points) on 16 vCPUs (Intel Xeon), summing to 15 min.", "BoltzTraP2, band interpolation and Boltzmann transport (32 atoms, 22 bands, 213 irreducible k-points): 4 s on 4 vCPUs (AMD EPYC).", "Together these used 4.1 vCPU-hours."]}}